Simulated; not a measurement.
{"formula": "Co4Ni8Pt", "space_group": "C2/m", "property": "magnetic ground state among collinear orders", "method": {"name": "r²SCAN", "program": "dft", "known_error": "On metals of V to Ni other than oxides and halides in our tests, it told rightly whether a magnet has a net moment or is an antiferromagnet in 82 of 96, made strong magnets' net moments 14% too large on average, and gave moments to 13 of 22 that have no magnetic order. Its competing phases and elements may have used any of our builds. Put on one zero, their energies agreed within 0.13 meV per atom in nine of ten, but about one magnetic run in fifty ended in another state."}, "notes": ["The moments are spins alone, and a site's is that within a sphere whose radius is about 0.4 of its atom's shortest bond.", "A label such as Co1 counts that element's sites, in the structure's order.", "The values with spin–orbit coupling rest on a further run, with no atom moved and the spins started along c. All the others leave it out.", "Moments that are too large can reverse the polarisation's sign, as they do in iron.", "r²SCAN puts the magnetic metals Cr, Fe and Co too low in energy beside many of their compounds, so one that has been made can seem unstable, most of all where that element is among its competing phases.", "In our tests r²SCAN made most magnetic metals' net moments too large, a few by over half. A weak moment can be several times too large, and even a large one may not be real."], "caution": "Some of these results are doubtful; see the notes after them.", "values": {"magnetic_order": "ferromagnetic", "kind_of_order_is_decided_in_this_method": true, "net_moment_μB_per_formula_unit": 13.77, "magnetisation_T": 1.12, "site_moments_μB": {"Co1": 2.01, "Co2": 2.03, "Ni1": 0.82, "Ni2": 0.79, "Ni3": 0.81, "Ni4": 0.79, "Pt": 0.37}, "spin_polarisation_at_fermi_level_percent": -73, "with_spin_orbit": {"sizes_of_spin_moments_μB": {"Co": 2.02, "Ni": 0.8, "Pt": 0.36}, "net_spin_moment_μB_per_formula_unit": 13.77}, "without_it_on_the_same_k_points": {"sizes_of_spin_moments_μB": {"Co": 2.02, "Ni": 0.81, "Pt": 0.36}, "net_spin_moment_μB_per_formula_unit": 13.83}, "list_of_orders": [{"order": "parallel spins", "energy_meV_per_magnetic_atom": 0}, {"order": "spins opposed in none of the Co1–Ni2 pairs at 2.43 Å, none of the Co2–Ni4 pairs at 2.45 Å, none of the Ni1–Ni4 pairs at 2.48 Å and all of the Ni3–Ni3 pairs at 2.62 Å", "energy_meV_per_magnetic_atom": 21}, {"order": "spins opposed in all of the Co1–Ni2 pairs at 2.43 Å, none of the Co2–Ni4 pairs at 2.45 Å, none of the Ni1–Ni4 pairs at 2.48 Å and none of the Ni3–Ni3 pairs at 2.62 Å", "energy_meV_per_magnetic_atom": 77}]}, "structure": {"cell": {"a": 7.892, "b": 3.502, "c": 10.391, "beta": 93.87}, "sites": [["Co", "4i", 0.1549, 0, 0.5368], ["Co", "4i", 0.3821, 0, 0.8376], ["Ni", "4i", 0.0791, 0, 0.7621], ["Ni", "4i", 0.2301, 0, 0.3133], ["Ni", "4i", 0.3056, 0, 0.0862], ["Ni", "4i", 0.4614, 0, 0.6136], ["Pt", "2a", 0, 0, 0]], "relaxed_in": "r²SCAN", "starting_structure": "a calculated one from the Alexandria database"}, "ground_state": {"method": "r²SCAN", "program": "dft", "energy_above_hull_meV_per_atom": 34}, "notes_on_the_results": {"notes": ["By their coarse meshes of k-points, the list's energies can be several meV off.", "The polarisation is averaged over about 0.1 eV, and is negative since it favours the minority spin.", "This is the lowest state found from 50 collinear starts. The list's distances and energies, per Co or Ni atom, are from rougher runs with fewer k-points, on the structure relaxed from parallel spins. With the two compared states relaxed and with the full k-points, the best other state lies 16.3 meV per Co or Ni atom higher. The list leaves out further states, from +82 up."]}}